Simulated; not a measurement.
{"material": "amorphous Si₀.₈Ge₀.₂O₂ on GaN", "family": "amorphous insulators on GaN and silicon carbide", "design": {"channel": "GaN", "host": "Si", "guest": "Ge", "share": 0.2, "nitrogen": 0}, "what": "one cell of amorphous Si₀.₈Ge₀.₂O₂", "formula": "Ge8O80Si32", "method": "Quenched from the melt with the learned potential PET-MAD, which also gave the vibrations, and relaxed with its cell in r²SCAN (our DFT code). The gap with vibrations is from one snapshot, so its difference from the gap at rest is noisy. A gap is at Γ. It passes over one filled level for every 20 anions, and up to as many empty ones that are spread over fewer than ten atoms. The optical permittivity is from r²SCAN in VASP.", "check_against_measurements": {"summary": "Barriers for holes were compared with 18 photoemission values from three groups, mostly of simple oxides on GaN. A change of insulator within one group's values was 0.63 eV off, against 1.03 eV for predicting no change, but among the metal oxides alone it was hardly better than predicting no change. Barriers for electrons failed the same check (1.6 eV off, no better than no change), and oxynitrides, the interface's own dipole and the other properties are unchecked.", "properties": {"barrier for holes": {"bar": "missed, with an error in a change of 0.63 eV, where 0.5 was allowed and predicting no change gives 1.03", "least_change_taken_as_resolved": "0.65 eV"}}, "failed": {"barrier for electrons": "an error in a change of 1.63 eV, against a bar of 0.50 and 1.60 for predicting no change"}}, "known_limit": "Against 12 measured cases on GaN and SiC, ten of this method's conduction edges were within about 0.8 eV, as often high as low. MgO's was about 3 eV too low, and that of an oxide of Al and Ti 1.5 eV too high. So a change in the barrier for electrons between insulators was no better than predicting none.", "caveats": ["By our own rule, a cell is partly crystallised if its cations' strongest Bragg peak is over half a perfect crystal's. Glassy ones have 0.15 to 0.4 of it, and some lie between.", "The hybrid's gaps of these glasses can miss those of real films by about 2 eV either way. Silica's is 9.9 eV against a measured 8.9 (Afanas'ev and Stesmans, 2000), and MgO's barriers on GaN are 2.3 eV for holes and 0.1 for electrons, against a measured 1.2 and 2.8 (Supardan and colleagues, 2019)."], "quench_ps": 13.8, "partly_crystallised": false, "density_g_cm3": 2.45, "optical_permittivity_zz": 2.154, "gap_ev": {"r2scan": 5.258, "hse06": 6.473, "dielectric_dependent_pbe0": 9.582, "dielectric_dependent_pbe0_with_vibrations": 9.19}, "cations": {"Ge": {"anions_around": 4.0, "median_bond_angstrom": 1.741}, "Si": {"anions_around": 4.0, "median_bond_angstrom": 1.622}}, "largest_force_left_ev_angstrom": 0.019, "structure_from_learned_potential": {"lattice_angstrom": [[12.24, 0.0, 0.0], [0.0, 12.24, 0.0], [0.0, 0.0, 12.24]], "sites_fractional": [["O", 0.7606, 0.2323, 0.7897], ["O", 0.4724, 0.335, 0.2701], ["O", 0.1033, 0.1102, 0.8273], ["O", 0.4117, 0.0923, 0.635], ["O", 0.7031, 0.3776, 0.6785], ["O", 0.9129, 0.5484, 0.2611], ["O", 0.0534, 0.1229, 0.399], ["Si", 0.998, 0.6311, 0.1984], ["O", 0.6888, 0.0482, 0.9442], ["O", 0.2759, 0.8995, 0.9629], ["O", 0.8008, 0.8389, 0.2616], ["O", 0.8005, 0.1758, 0.089], ["O", 0.2303, 0.4062, 0.6146], ["O", 0.5827, 0.7874, 0.6082], ["Si", 0.4714, 0.7219, 0.6365], ["O", 0.3599, 0.7929, 0.6258], ["Si", 0.4708, 0.8971, 0.2079], ["Si", 0.3328, 0.1252, 0.5342], ["O", 0.9242, 0.7046, 0.1145], ["O", 0.2461, 0.2994, 0.3271], ["O", 0.0835, 0.3095, 0.9827], ["Si", 0.3868, 0.5648, 0.455], ["Si", 0.5268, 0.4984, 0.045], ["Si", 0.851, 0.902, 0.6782], ["Si", 0.7959, 0.4974, 0.2184], ["O", 0.4783, 0.6882, 0.7647], ["Si", 0.1397, 0.5765, 0.9975], ["O", 0.2608, 0.2846, 0.8958], ["O", 0.8237, 0.3851, 0.1526], ["Ge", 0.0917, 0.1445, 0.5329], ["Si", 0.1924, 0.5329, 0.5845], ["Si", 0.0496, 0.8883, 0.5457], ["O", 0.0641, 0.8942, 0.907], ["O", 0.2014, 0.8827, 0.2901], ["O", 0.7564, 0.9316, 0.5907], ["O", 0.2139, 0.8081, 0.7832], ["Ge", 0.0, 0.0141, 0.8556], ["O", 0.6023, 0.9055, 0.2202], ["O", 0.905, 0.0432, 0.2676], ["O", 0.4336, 0.772, 0.1835], ["Si", 0.802, 0.2599, 0.1909], ["O", 0.222, 0.1801, 0.5823], ["Ge", 0.1248, 0.2482, 0.8568], ["O", 0.0623, 0.4926, 0.5896], ["O", 0.681, 0.6239, 0.7795], ["Ge", 0.4065, 0.9531, 0.9764], ["O", 0.5446, 0.2696, 0.7869], ["O", 0.0642, 0.5361, 0.8952], ["O", 0.9463, 0.8383, 0.6118], ["Si", 0.5418, 0.0683, 0.636], ["Si", 0.1798, 0.8246, 0.9083], ["O", 0.5581, 0.5947, 0.956], ["Si", 0.8239, 0.6482, 0.0495], ["Ge", 0.6072, 0.3701, 0.2434], ["O", 0.6658, 0.8374, 0.4198], ["O", 0.4604, 0.0765, 0.9199], ["O", 0.0357, 0.2743, 0.5566], ["O", 0.4718, 0.403, 0.9653], ["Si", 0.7695, 0.3685, 0.7982], ["O", 0.2767, 0.1035, 0.2428], ["O", 0.5286, 0.8903, 0.9226], ["Si", 0.5468, 0.3824, 0.8566], ["Si", 0.4877, 0.6625, 0.2345], ["O", 0.6123, 0.7, 0.2686], ["O", 0.6189, 0.1746, 0.6114], ["O", 0.2319, 0.4791, 0.0069], ["O", 0.7845, 0.8338, 0.7688], ["Si", 0.2126, 0.2183, 0.224], ["Ge", 0.7841, 0.7077, 0.827], ["O", 0.8863, 0.4258, 0.8089], ["O", 0.9137, 0.0776, 0.9472], ["O", 0.6983, 0.467, 0.3064], ["O", 0.5862, 0.0213, 0.752], ["O", 0.7679, 0.7338, 0.967], ["Si", 0.8011, 0.0657, 0.0152], ["O", 0.4052, 0.205, 0.4568], ["O", 0.4104, 0.4348, 0.455], ["Ge", 0.2883, 0.9893, 0.3274], ["O", 0.0288, 0.8747, 0.4161], ["Si", 0.1002, 0.3669, 0.6285], ["O", 0.895, 0.2432, 0.2846], ["O", 0.4208, 0.9745, 0.1154], ["Si", 0.6436, 0.8829, 0.5394], ["O", 0.0633, 0.0152, 0.5858], ["O", 0.8195, 0.9584, 0.091], ["O", 0.6106, 0.4193, 0.1096], ["O", 0.0777, 0.3304, 0.7524], ["O", 0.4564, 0.6187, 0.5541], ["Si", 0.6729, 0.8178, 0.2907], ["O", 0.8696, 0.545, 0.9803], ["O", 0.5159, 0.4832, 0.7762], ["Si", 0.0777, 0.8363, 0.2991], ["O", 0.6779, 0.4025, 0.89], ["Si", 0.9362, 0.5344, 0.8674], ["O", 0.2792, 0.0238, 0.4652], ["O", 0.4217, 0.6225, 0.3418], ["O", 0.2155, 0.6304, 0.671], ["O", 0.911, 0.9999, 0.7442], ["O", 0.4198, 0.9383, 0.3222], ["O", 0.0668, 0.7043, 0.2849], ["O", 0.7456, 0.5921, 0.1386], ["Si", 0.2366, 0.7615, 0.6636], ["Si", 0.5755, 0.0127, 0.8839], ["Si", 0.5575, 0.5999, 0.822], ["Si", 0.9847, 0.1474, 0.2896], ["O", 0.2535, 0.2859, 0.1175], ["Ge", 0.3797, 0.3205, 0.3777], ["O", 0.1729, 0.7049, 0.9709], ["O", 0.0832, 0.5695, 0.1176], ["O", 0.1563, 0.8178, 0.5762], ["O", 0.2544, 0.5755, 0.4744], ["O", 0.4704, 0.5664, 0.1445], ["O", 0.084, 0.1865, 0.2084], ["Si", 0.6537, 0.2552, 0.7072], ["Si", 0.881, 0.9292, 0.2037], ["O", 0.6815, 0.2491, 0.2471], ["O", 0.5608, 0.9851, 0.5363], ["Si", 0.2134, 0.346, 0.007], ["O", 0.9076, 0.6428, 0.7955], ["O", 0.0055, 0.8838, 0.1988]]}, "structure_after_r2scan": {"lattice_angstrom": [[12.146, -0.852, -0.442], [-0.852, 12.202, 0.239], [-0.442, 0.239, 12.7]], "sites_fractional": [["O", 0.7022, 0.229, 0.8203], ["O", 0.5284, 0.3403, 0.31], ["O", 0.1103, 0.115, 0.8462], ["O", 0.3908, 0.0474, 0.6104], ["O", 0.6673, 0.3852, 0.7145], ["O", 0.9711, 0.5375, 0.241], ["O", 0.0472, 0.1969, 0.3981], ["Si", 0.054, 0.6329, 0.1822], ["O", 0.7009, 0.0186, 0.9277], ["O", 0.2713, 0.9258, 0.9201], ["O", 0.7741, 0.8695, 0.2878], ["O", 0.811, 0.1839, 0.0466], ["O", 0.2189, 0.4064, 0.6519], ["O", 0.5788, 0.797, 0.6213], ["Si", 0.4642, 0.7215, 0.6483], ["O", 0.3591, 0.7906, 0.6353], ["Si", 0.4394, 0.8818, 0.21], ["Si", 0.3312, 0.1151, 0.5154], ["O", 0.9884, 0.6936, 0.0848], ["O", 0.2884, 0.3125, 0.3199], ["O", 0.0963, 0.3107, 0.9905], ["Si", 0.3846, 0.5479, 0.4686], ["Si", 0.5154, 0.5048, 0.0637], ["Si", 0.8664, 0.8934, 0.663], ["Si", 0.8415, 0.4968, 0.2045], ["O", 0.475, 0.686, 0.7727], ["Si", 0.16, 0.5861, 0.9951], ["O", 0.2627, 0.3068, 0.8961], ["O", 0.8396, 0.3956, 0.1226], ["Ge", 0.097, 0.1512, 0.5199], ["Si", 0.1819, 0.5156, 0.5841], ["Si", 0.0493, 0.8806, 0.5251], ["O", 0.0586, 0.8798, 0.8867], ["O", 0.1565, 0.9401, 0.2492], ["O", 0.769, 0.928, 0.5803], ["O", 0.1944, 0.7977, 0.7648], ["Ge", 0.0034, 0.0042, 0.8529], ["O", 0.5728, 0.9061, 0.2302], ["O", 0.9427, 0.0402, 0.2768], ["O", 0.4025, 0.75, 0.2011], ["Si", 0.8117, 0.2633, 0.1469], ["O", 0.2384, 0.1826, 0.5565], ["Ge", 0.1192, 0.2552, 0.8682], ["O", 0.0499, 0.4568, 0.5787], ["O", 0.6722, 0.6261, 0.8123], ["Ge", 0.4056, 0.9503, 0.9732], ["O", 0.4932, 0.273, 0.8074], ["O", 0.0529, 0.5339, 0.9206], ["O", 0.9483, 0.8307, 0.5981], ["Si", 0.5239, 0.0539, 0.6378], ["Si", 0.1755, 0.8269, 0.8833], ["O", 0.544, 0.6038, 0.9744], ["Si", 0.8587, 0.6599, 0.0486], ["Ge", 0.6421, 0.3674, 0.2367], ["O", 0.6271, 0.8413, 0.427], ["O", 0.4886, 0.0722, 0.9292], ["O", 0.0409, 0.2316, 0.6042], ["O", 0.4579, 0.3969, 0.9938], ["Si", 0.7356, 0.3646, 0.8308], ["O", 0.31, 0.1321, 0.2224], ["O", 0.5078, 0.8771, 0.9247], ["Si", 0.5167, 0.3793, 0.8837], ["Si", 0.467, 0.6479, 0.2451], ["O", 0.5971, 0.7007, 0.2727], ["O", 0.571, 0.1846, 0.6379], ["O", 0.2502, 0.5003, 0.9873], ["O", 0.8016, 0.8194, 0.7525], ["Si", 0.2444, 0.2404, 0.2161], ["Ge", 0.7987, 0.7063, 0.8352], ["O", 0.8644, 0.4132, 0.8396], ["O", 0.9194, 0.0464, 0.9445], ["O", 0.7611, 0.4471, 0.2971], ["O", 0.5616, 0.0022, 0.752], ["O", 0.8122, 0.7515, 0.9676], ["Si", 0.8092, 0.0584, 0.005], ["O", 0.4266, 0.1974, 0.4583], ["O", 0.4273, 0.4276, 0.4789], ["Ge", 0.2805, 0.0112, 0.2985], ["O", 0.0264, 0.8483, 0.4029], ["Si", 0.0863, 0.3504, 0.652], ["O", 0.9073, 0.2382, 0.2358], ["O", 0.3935, 0.9463, 0.1073], ["Si", 0.6398, 0.8899, 0.5432], ["O", 0.0558, 0.012, 0.5384], ["O", 0.8088, 0.9768, 0.1086], ["O", 0.6161, 0.455, 0.1293], ["O", 0.0518, 0.3333, 0.7728], ["O", 0.4434, 0.6207, 0.5663], ["Si", 0.6458, 0.8278, 0.3045], ["O", 0.8513, 0.552, 0.9775], ["O", 0.4894, 0.4832, 0.8086], ["Si", 0.0625, 0.8415, 0.2839], ["O", 0.653, 0.3973, 0.9175], ["Si", 0.9249, 0.5311, 0.8823], ["O", 0.2605, 0.034, 0.4292], ["O", 0.4135, 0.5992, 0.353], ["O", 0.1929, 0.63, 0.6446], ["O", 0.9362, 0.9965, 0.7269], ["O", 0.3855, 0.9295, 0.308], ["O", 0.1053, 0.7242, 0.2667], ["O", 0.7973, 0.61, 0.152], ["Si", 0.2274, 0.7623, 0.6525], ["Si", 0.5746, 0.9965, 0.8801], ["Si", 0.545, 0.6043, 0.8446], ["Si", 0.0028, 0.1669, 0.2793], ["O", 0.2782, 0.3197, 0.1155], ["Ge", 0.4181, 0.3223, 0.3905], ["O", 0.1885, 0.7152, 0.9559], ["O", 0.1456, 0.5809, 0.122], ["O", 0.1615, 0.8309, 0.5643], ["O", 0.2503, 0.5364, 0.4785], ["O", 0.4507, 0.5557, 0.1546], ["O", 0.1122, 0.196, 0.2118], ["Si", 0.5984, 0.2613, 0.7361], ["Si", 0.8678, 0.9375, 0.218], ["O", 0.6884, 0.2472, 0.1952], ["O", 0.5768, 0.9976, 0.5451], ["Si", 0.2307, 0.3653, 0.0026], ["O", 0.9055, 0.6341, 0.8003], ["O", 0.9545, 0.8519, 0.2038]]}, "run_times": ["r²SCAN and HSE06 on the channel's crystal in our DFT code (4 atoms): 11 s on 16 vCPUs (Intel Xeon).", "melt, quench and vibrations of the glass with PET-MAD, 6 runs (120 atoms): 2,476 to 2,564 s each on 4 vCPUs (AMD EPYC).", "r²SCAN relaxation of the glass in our DFT code, 5 runs (120 atoms): 98 to 581 s each on 16 vCPUs (AMD EPYC, Intel Xeon).", "levels of the glass in our DFT code, once with HSE06 and twice with dielectric-dependent PBE0, 5 runs (120 atoms): 268 to 457 s each on 16 vCPUs (AMD EPYC, Intel Xeon).", "r²SCAN relaxation of the glass in our DFT code, with no result: 325 s on 16 vCPUs (AMD EPYC).", "melt and quench of the insulator on the channel with PET-MAD, 10 runs (297 atoms): 1,249 to 1,980 s each on 16 vCPUs (AMD EPYC).", "r²SCAN relaxation of the stack in our DFT code, 10 runs (387 atoms): 276 to 650 s each on 16 vCPUs (AMD EPYC, Intel Xeon)."]}